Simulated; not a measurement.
{"formula": "FrMn2O4", "space_group": "P-1", "property": "refractive index and optical absorption", "method": {"name": "r²SCAN+U by independent particles, moved to HSE06's gap, without excitons, local fields, phonons or spin–orbit coupling", "program": "dft", "known_error": "We have no test on magnets, and in our tests on 54 other crystals with direct gaps over 1.2 eV, it missed the refractive index measured below the gap by 3% on average."}, "notes": ["HSE06 can hold up moments and open a false gap in a compound that is really a metal, as many with one d electron or a mixed valence are.", "The onsets share the error of HSE06's gap. In our tests on 44 magnetic insulators of 3d metals, HSE06 missed the measured gap, mostly an edge of absorption, by 0.7 eV on average, and was usually too wide.", "The remaining notes are on the crystal's structure and ground state.", "Nearly all the compounds of Fr from which the hull is built are copies of like elements' compounds, so a missing competing phase is likelier than usual.", "In our tests on oxides, the gap in r²SCAN with a U missed measured ones by 0.5 eV on average, and was about as often too wide as too narrow.", "r²SCAN+U can choose the wrong magnetic order, or give one to a crystal that really has none."], "caution": "Some of these results are doubtful; see the notes after them.", "values": {"refractive_index_at_long_wavelengths": 2.13, "electronic_permittivity": 4.55, "refractive_index_at_589_nm": 2.29, "refractive_index_at_589_nm_by_polarisation": {"nearly perpendicular to the ab plane": 1.97, "at 5° from b": 2.34, "along a": 2.52}, "birefringence_at_long_wavelengths": 0.387, "birefringence_at_589_nm": 0.55, "abbe_number": null, "onset_of_direct_absorption_at_1_per_μm_eV": 2.21, "onset_above_band_gap_eV": 0.54, "onset_of_direct_absorption_at_10_per_μm_eV": 3.16, "direct_absorption_at_589_nm_per_μm": 0.46, "efficiency_of_an_ideal_solar_cell_0.5_μm_thick_by_direct_absorption_percent": 9.5}, "structure": {"cell": {"a": 3.179, "b": 4.994, "c": 7.317, "alpha": 104.86, "beta": 91.6, "gamma": 93.97}, "sites": [["Fr", "1a", 0, 0, 0], ["Mn", "1f", 0.5, 0, 0.5], ["Mn", "1g", 0, 0.5, 0.5], ["O", "2i", 0.025, 0.2087, 0.6335], ["O", "2i", 0.4597, 0.7372, 0.6425]], "relaxed_in": "r²SCAN+U (U = 1.7 eV on Mn)", "starting_structure": "a guess, made by putting other elements into another crystal's structure, with its cell estimated from like compounds, by learned potentials and a fit to DFT's volumes"}, "ground_state": {"method": "r²SCAN+U", "program": "dft", "energy_above_hull_meV_per_atom": 112, "magnetic_order": "antiferromagnetic"}, "notes_on_the_results": {"notes": ["Every transition is moved up by 1.18 eV, which makes the least direct gap 1.88 eV, as in HSE06. The band gap in HSE06 is 1.67 eV, and without phonons nothing is absorbed between the two.", "The transition across r²SCAN+U's least direct gap is forbidden or nearly so: its Kane energy 2|p|²/m is under 0.01 eV. No transition at that point up to 3.0 eV higher has a mean Kane energy of 1 eV.", "Direct absorption that is under 1 per μm, but can still matter in a thick piece, begins at the least direct gap of 1.88 eV.", "Some polarisation reaches 1 per μm at 2.13 eV, but from 2.45 to 2.64 eV none does, and only at 3.44 eV do they all. The first polarisation lies at 6° from a and the last nearly perpendicular to the ab plane, 89° apart. In between, the strongest absorption falls back to 0.00 per μm, at 2.58 eV.", "Up to 9 eV, the mean ε₂, smoothed by 0.1 eV, has 5 peaks, of which the lowest in energy and the most prominent are 0.26 at 2.3 eV, 3.4 at 3.5 eV, 4.6 at 5.2 eV and 4.6 at 6.5 eV.", "Light of 589 nm lies above the direct gap, so the index there is the real part of a complex one, which we haven't tested and which can change fast with the wavelength. The mean index rises by 0.0783 from 656 to 486 nm, for an Abbe number of 16.4, which doesn't count, since the crystal absorbs at or near those wavelengths.", "Sunlight (AM1.5G) offers 23.4 mA/cm² above the band gap of 1.67 eV, of which a film 500 nm thick on a mirror, with no reflection at its front, absorbs 7.7 by direct transitions. With only the radiative loss of a perfect absorber with that gap, a film's efficiency would be 9.5%. That is as uncertain as the absorption near the edge.", "The shift exceeds the gap that it corrects, so the strength of the absorption near the edge is uncertain. Where that absorption is strong, the index is uncertain too, even at long wavelengths. In a magnet one shift for all transitions is crude, and those within an ion's own shell, which colour many such crystals, are missing.", "A weaker band lies below the main absorption, and the onset at 1 per μm may be either's."]}, "run_times": {"this_property": ["HSE06 single point with band energies (14 atoms, 48 k-points, bands at 5 k-points, spin-polarised): 33 s on 32 vCPUs (Intel Xeon).", "r²SCAN+U single point with independent-particle optics, 2 runs (14 atoms, 432 k-points, spin-polarised): 1.9 min (1 k-point for the optics, 39 empty bands) and 51 min (67 empty bands, k·p interpolation between the k-points) on 16 vCPUs (Intel Xeon).", "Together these used 14 vCPU-hours."]}}